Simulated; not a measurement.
{"formula": "LaCoO3", "space_group": "R-3c", "property": "band gap", "method": {"name": "HSE06, without phonons or spin–orbit coupling", "program": "dft", "known_error": "In our tests on eight compounds of Cr, Fe, Co or Ni without moments, HSE06's gap was always wider than the measured one, by 0.5 to 2.3 eV, about as much as it lay above plain r²SCAN's."}, "notes": ["The least direct gap is taken within one spin.", "If this gap lies between the filled and the empty d levels of Co, HSE06 may overstate it, since in pyrite it sets such levels over 1 eV farther apart than GW does (Zhang and Jiang, 2021, Front. Chem. 9, 747972).", "Coordinates of k are in the reciprocal axes of the conventional cell."], "caution": "The crystal's structure or ground state is in some doubt; see the notes after the results.", "structure": {"cell": {"a": 5.436, "c": 13.083}, "sites": [["La", "6a", 0, 0, 0.25], ["Co", "6b", 0, 0, 0], ["O", "18e", 0.4491, 0, 0.25]], "relaxed_in": "r²SCAN+U (U = 2.3 eV on Co)", "starting_structure": "a calculated one from the Materials Project"}, "values": {"band_gap_eV": 2.67, "gap_type": "indirect", "valence_top_at": "Γ", "conduction_bottom_at": "zone-boundary point k = (0, 0.5, 1)", "least_direct_gap_eV": 2.74, "least_direct_gap_at": "zone-boundary point k = (0, 0.5, 1)", "band_gap_with_spin_orbit_eV": null}, "measured": ["The measured band gap is 0.3 eV, at an unstated temperature, by optical conductivity, taken here to be of the form with space group R-3c (quoted by Ikeda et al., arXiv:2407.00645, 2024).", "Another published value of the band gap is about 0.6 eV, at an unstated temperature, taken here to be of the form with space group R-3c (quoted by Singh and Pandey, arXiv:1606.01539, 2016).", "A measured gap includes the effects of vibrations and of spin–orbit coupling, which usually narrow it, and an optical one is lower again by the exciton's binding. Where the gap is indirect, a value that isn't said to be direct or indirect may be the lowest direct gap.", "Measured: band gap 0.6 eV (rhombohedral distorted perovskite).", "Measured: band gap 0.3 eV."], "ground_state": {"method": "r²SCAN+U", "program": "dft", "energy_above_hull_meV_per_atom": 0, "band_gap_eV": 1.65, "magnetic_order": "none"}, "notes_on_the_results": {"notes": ["Both edges belong to the spin of the negative moments.", "HSE06 with spin–orbit coupling wasn't run.", "The remaining notes are on the crystal's structure and ground state.", "It has no moments but a trace, of 0.08 μB. Its two spins still fill differently shaped orbitals. That is a mixture of low and high spin, which this method can give near a spin crossover, and which may not be real."]}, "run_times": {"this_property": ["HSE06 single point with band energies (10 atoms, 4×4×4 k-mesh, bands at 2 k-points, spin-polarised): 2.8 min on 16 vCPUs (Intel Xeon)."]}}